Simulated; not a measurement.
{"formula": "Sr2Pd4CuSn3", "space_group": "P-4m2", "property": "optical response and colour of a metal", "method": {"name": "r²SCAN", "program": "dft", "known_error": "In our tests on 21 metals, its reflectance near 633 nm missed the measured one by 4 percentage points in the median, but by 19 to 28 in copper, TiN and AuAl₂, and in an earlier test by 38 in VN."}, "notes": ["The spectrum is that of independent particles, without local fields or spin–orbit coupling. The free electrons' damping isn't calculated, but taken as 0.1 eV. The transitions between bands are smeared by 0.1 eV, and their lifetimes, which would smooth peaks and dips, are left out.", "A reflectance is a flat surface's at normal incidence, and the colour is that of its mirror reflection in daylight. They and ε are means over polarisations. The film is free-standing and has that mean ε, and the sunlight is AM1.5G. The sphere is far smaller than the wavelength, and a value for a range is a mean over photon energy.", "The lowest plasmon is taken as the first energy at which ε₁ rises through zero with an ε₂ under 2, or under 5 if that zero is sharp. The strongest peak of energy loss can lie far higher. Over 8 eV ε₁ often grazes zero, so the plasmon can be many eV wide, and another zero could have counted. Its energy hasn't been tested against measurement."], "values": {"unscreened_plasma_energy_of_free_electrons_eV": 4.85, "least_unscreened_plasma_energy_over_polarisations_eV": 3.68, "polarisation_of_plasmon_and_onset": "across c", "lowest_plasmon_eV": 11.76, "interband_onset_eV": null, "reflectance_percent": {"450 nm": 47, "550 nm": 52, "633 nm": 64, "650 nm": 66}, "permittivity_at_633_nm": {"ε1": -7.8, "ε2": 8.3}, "interband_ε2": {"0.5 eV": 70, "0.75 eV": 47, "1 eV": 27, "1.25 eV": 18, "1.5 eV": 14, "2 eV": 7.8, "3 eV": 6.5, "5 eV": 5.1}, "plasmonic_quality_−ε1/ε2_at_633_nm": 0.95, "colour_CIELAB": {"L*": 79, "a*": 6, "b*": 7, "C*": 9}, "sunlight_absorbed_by_an_opaque_piece_percent": 34, "daylight_through_a_10_nm_film_percent": 46, "width_of_hyperbolic_range_eV": 0.0, "absorption_of_a_small_sphere_in_water_um2_per_um3": {"400 to 700 nm": 33, "700 to 1350 nm": 5.4}, "mean_interband_ε2_from_800_to_2500_nm": 32}, "structure": {"cell": {"a": 4.548, "c": 10.738}, "sites": [["Sr", "2g", 0, 0.5, 0.2564], ["Pd", "1a", 0, 0, 0], ["Pd", "1b", 0.5, 0.5, 0], ["Pd", "2g", 0, 0.5, 0.625], ["Cu", "1c", 0.5, 0.5, 0.5], ["Sn", "1d", 0, 0, 0.5], ["Sn", "2g", 0, 0.5, 0.8721]], "relaxed_in": "r²SCAN", "starting_structure": "a calculated one from the Alexandria database"}, "ground_state": {"method": "r²SCAN", "program": "dft", "energy_above_hull_meV_per_atom": 33, "magnetic_order": "none"}, "notes_on_the_results": {"notes": ["The free electrons' plasma energy is 4.85 eV (5.3 across c and 3.7 along c). The plasmon is given for light polarised across c, where the crystal conducts best. That polarisation's ε₁ first rises through zero at 4.14 eV, but with an ε₂ of 4.1 that is too damped to count as a plasmon. With such a loss a zero counts only if its width is under a fifth of its energy, and this one's width is 2.06 eV. The lowest zero that is sharp, or has little loss, is the plasmon at 11.76 eV.", "Up to 8 eV, the mean ε₂ of the transitions between bands has a local peak of 5.3 at 4.6 eV. For light polarised across c, the ε₂ of the transitions between bands is already over 1 at 0.3 eV, the lowest energy that is looked at, so no onset is given. A clear window, in which it stays under 1 just above the plasmon, is looked for only where the plasmon lies under 5 eV.", "At 633 nm, by axis, ε is −6.4 + 8.0i across c and −11 + 8.8i along c. Depending on the polarisation, it reflects 61% across c and 71% along c, a contrast of 10 points.", "Between 0.5 and 5 eV, a small sphere of it in water absorbs with its most prominent peak at 3.68 eV, where its cross-section for each volume is 66 μm² per μm³ and ε is −1.6 + 4.9i for the polarisation that absorbs most. The sphere's plasmon needs ε₁ near −3.5 and a small ε₂.", "From 4.90 eV to 5.49 eV, ε₁ is negative for one polarisation and positive for another, and that is the widest of several such stretches. But to count as hyperbolic it has to be larger in size than ε₂ in both, and no such range is 0.05 eV wide. Within that stretch it comes nearest at 5.12 eV, where ε is 0.43 + 4.8i across c and −0.50 + 5.5i along c."]}, "run_times": {"this_property": ["r²SCAN single point with independent-particle optics (10 atoms, 256 k-points, 128-point k-mesh for the optics, 174 bands, k·p interpolation between the k-points): 2.9 min on 4 vCPUs (AMD EPYC)."]}}